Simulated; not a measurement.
{"formula": "SrLa2GaN", "space_group": "P4/mmm", "property": "Bader charges", "method": {"name": "r²SCAN+rVV10, with Bader's analysis of the density", "program": "our DFT code", "known_error": "In our tests on over 100 crystals, our DFT code's and VASP's mean charges of an element differed by 0.01 e in the median, and by about 0.3 e at most, in perchlorates, where our DFT code's match a calculation with all the electrons."}, "notes": ["A Bader charge is not an oxidation state: in a salt it's usually smaller, and in an alloy it also counts how the atoms share the space.", "Our own script averages the atoms' charges, and gives any maximum of the density on a bond between two like atoms of a non-metal or metalloid to those atoms.", "Electrons between the atoms, as in an electride, count as an atom's unless the density has a maximum there."], "values": {"mean_charges_e": {"Sr": 1.27, "La": 1.33, "Ga": -2.05, "N": -1.87}, "mean_basin_volumes_Å3": {"Sr": 19.7, "La": 25.7, "Ga": 44.1, "N": 15.9}}, "structure": {"cell": {"a": 5.056, "c": 5.131}, "sites": [["Sr", "1a", 0, 0, 0], ["La", "2e", 0, 0.5, 0.5], ["Ga", "1c", 0.5, 0.5, 0], ["N", "1b", 0, 0, 0.5]], "relaxed_in": "r²SCAN+rVV10", "starting_structure": "a calculated one from the Alexandria database"}, "ground_state": {"method": "r²SCAN+rVV10", "program": "our DFT code", "energy_above_hull_meV_per_atom": 54, "magnetic_order": "none"}, "run_times": {"this_property": ["Our DFT code, r²SCAN+rVV10 single point with Bader charges (5 atoms, 686 k-points): 18 s on 4 vCPUs (AMD EPYC)."]}}